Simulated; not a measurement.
{"formula": "CdZnSe2", "space_group": "I-42d", "property": "Seebeck coefficient against doping and temperature", "of": {"carriers": "holes"}, "method": {"name": "Boltzmann equation at a constant relaxation time, on HSE06's bands with spin–orbit coupling, as our own script fitted them to its levels and r²SCAN's", "program": "The DFT code and BoltzTraP2 26.3.1"}, "notes": ["BoltzTraP2 interpolated the bands from 120 k-points that symmetry leaves distinct, and misses further points near the edges by about 1 meV.", "Each mass is that of one parabolic band with as many holes and the same conductivity or Seebeck coefficient.", "The values without an axis are for grains of all orientations side by side.", "While one sign of carrier conducts, the coefficient depends on how the relaxation time changes with energy, and not on its length. The second set of values has scattering in proportion to the density of states, which in doped crystals missed measurements by more, nearly always falling short, and sometimes had the wrong sign.", "Doping only moves the Fermi level in the static crystal's bands, which is crude at 10²¹ per cm³. Phonon drag and polarons are left out, and whether the crystal can be so doped or so heated isn't calculated.", "The remaining notes are on the crystal's structure and ground state.", "The gap in r²SCAN+rVV10 is typically 20 to 30% too narrow, by our tests."], "caution": "Some of these results are doubtful; see the notes after them.", "structure": {"cell": {"a": 5.895, "c": 11.604}, "sites": [["Cd", "4a", 0, 0, 0], ["Zn", "4b", 0, 0, 0.5], ["Se", "8d", 0.278, 0.25, 0.125]], "relaxed_in": "r²SCAN+rVV10", "starting_structure": "a calculated one from the Alexandria database"}, "values": {"net_doping_per_cm3": [1e+18, 1e+19, 1e+20, 1e+21], "seebeck_coefficient_microvolt_per_K": {"300 K": [497, 303, 131, 44], "600 K": [600, 403, 216, 87], "900 K": [667, 469, 278, 126]}, "seebeck_coefficient_with_scattering_by_density_of_states_microvolt_per_K": {"300 K": [419, 232, 85, 17], "600 K": [528, 332, 152, 38], "900 K": [589, 392, 203, 63]}, "seebeck_coefficient_by_axis_microvolt_per_K": {"a": {"300 K": [499, 304, 131, 44], "600 K": [601, 404, 216, 88], "900 K": [667, 470, 278, 125]}, "c": {"300 K": [494, 301, 132, 44], "600 K": [600, 403, 216, 87], "900 K": [667, 469, 277, 126]}}, "conductivity_over_relaxation_time_1e18_per_ohm_m_s": {"300 K": [0.041, 0.4, 3.9, 32], "600 K": [0.037, 0.37, 3.6, 31], "900 K": [0.035, 0.35, 3.4, 31]}, "conductivity_over_relaxation_time_by_axis_1e18_per_ohm_m_s": {"a": {"300 K": [0.04, 0.4, 3.8, 32], "600 K": [0.037, 0.37, 3.6, 31], "900 K": [0.035, 0.35, 3.4, 31]}, "c": {"300 K": [0.042, 0.41, 3.9, 32], "600 K": [0.038, 0.38, 3.7, 32], "900 K": [0.035, 0.35, 3.5, 31]}}, "fermi_level_below_the_valence_band_top_eV": {"300 K": [-0.08, -0.01, 0.07, 0.29], "600 K": [-0.22, -0.1, 0.04, 0.27], "900 K": [-0.39, -0.21, -0.02, 0.25]}, "conductivity_mass_in_electron_masses": {"300 K": [0.7, 0.7, 0.73, 0.89], "600 K": [0.75, 0.76, 0.78, 0.9], "900 K": [0.81, 0.81, 0.82, 0.91]}, "seebeck_mass_in_electron_masses": {"300 K": [1.0, 1.0, 1.1, 1.5], "600 K": [1.1, 1.1, 1.2, 1.5], "900 K": [1.3, 1.3, 1.3, 1.6]}, "highest_power_factor_over_relaxation_time_1e10_W_per_m_K2_s": {"300 K": 6.7, "600 K": 24, "900 K": 49}, "doping_at_that_power_factor_per_cm3": {"300 K": 1e+20, "600 K": 1e+21, "900 K": 1e+21}, "seebeck_coefficient_at_that_power_factor_microvolt_per_K": {"300 K": 127, "600 K": 87, "900 K": 126}, "with_a_coefficient_of_at_least_100_microvolt_per_K": {"highest_power_factor_over_relaxation_time_1e10_W_per_m_K2_s": {"600 K": 23}, "doping_at_that_power_factor_per_cm3": {"600 K": 7e+20}, "seebeck_coefficient_at_that_power_factor_microvolt_per_K": {"600 K": 100}}, "gap_of_these_bands_eV": 1.79}, "ground_state": {"method": "r²SCAN+rVV10", "program": "dft", "energy_above_hull_meV_per_atom": 4, "magnetic_order": "none"}, "notes_on_the_results": {"notes": ["The bands are r²SCAN's, corrected by a fit to HSE06's own levels at 36 k-points. Near the edges the fit misses a point that is left out of it by about 1 meV, on average.", "The bands have a gap of 1.79 eV, against a gap of 1.30 eV in r²SCAN with spin–orbit coupling.", "Within 0.3 eV of their top, the valence bands have maxima at Γ (one valley) and at Γ (one valley, 0.02 eV lower).", "The highest power factor is sought among the dopings of 10¹⁷ to 10²¹ per cm³ that give the coefficient the carriers' own sign, and leave the Fermi level within 0.5 eV of the gap. At 600 and 900 K it is still rising at one of those limits. At 600 K its coefficient is under 100 μV/K in size, so the carriers' own conduction of heat would leave a poor thermoelectric."], "on_the_method": {"known_error": "In our only tests with gaps over 1 eV in r²SCAN, on three oxides and TiCoSb, whose gaps reach 2.2 eV, it fell short of all 14 measured coefficients, typically by a third."}}, "run_times": {"this_property": ["r²SCAN single point, 2 runs (8 atoms): 6 s (75 k-points) and 8 s (200 k-points) on 4 vCPUs (AMD EPYC).", "r²SCAN single point with band energies, 2 runs (8 atoms, 75 k-points): 6 s (bands at 3 k-points) and 10 s (bands at 49 k-points) on 4 vCPUs (AMD EPYC).", "r²SCAN+SOC single point with band energies, 4 runs (8 atoms, 75 k-points): from 9 s (bands at 16 k-points) to 24 s (bands at 58 k-points) on 16 vCPUs (AMD EPYC), summing to 72 s.", "r²SCAN+SOC single point with band energies (8 atoms, 75 k-points, bands at 5 k-points): 31 s on 4 vCPUs (AMD EPYC).", "Gaussian-process model of a hybrid's correction to the bands, 3 runs: 2 s each on 4 vCPUs (Intel Xeon), summing to 6 s.", "HSE06+SOC single point with band energies, 2 runs (8 atoms, 16 k-points, light settings): 3.0 min (bands at 13 k-points) and 3.4 min (bands at 18 k-points) on 16 vCPUs (AMD EPYC).", "BoltzTraP2, band interpolation and Boltzmann transport (8 atoms, 10 bands, 120 irreducible k-points): 11 s on 4 vCPUs (Intel Xeon).", "BoltzTraP2, band interpolation and search for valleys (8 atoms, 10 bands, 120 irreducible k-points): 8 s on 4 vCPUs (Intel Xeon).", "Together these used 2.1 vCPU-hours."]}}